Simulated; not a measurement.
{"formula": "BaLa2WO7", "space_group": "P2_1/c", "property": "electronic permittivity and Born charges", "method": {"name": "HSE06 perturbation theory, with the ions held, on the structure from r²SCAN", "program": "dft", "known_error": "In our tests of HSE06 on 19 crystals without moments, the electronic permittivity was typically 2% from the measured one, and at worst 35% too low."}, "notes": ["The indices and the reflectance, at normal incidence, hold well below the gap and above the vibrations, and the polarisability is by Clausius and Mossotti's relation. A single permittivity is a mean over directions, and the single index and the reflectance follow from the mean electronic permittivity. The principal indices are listed lowest first, and the birefringence is their spread.", "Tensors have x along a and y in the plane of a and b, and a Born tensor is that of the atom at its site's listed position, with a row for each direction of the field. An element's sites are numbered in the structure's order.", "The structure's stability wasn't tested in HSE06.", "The values leave out spin–orbit coupling.", "The remaining notes are on the crystal's structure and ground state.", "In a wide-gap oxide of Ti, V, Nb, Ta, Mo or W, the gap in r²SCAN is typically 0 to 15% below the measured edge of absorption, by our tests."], "structure": {"cell": {"a": 8.906, "b": 5.84, "c": 12.882, "beta": 105.07}, "sites": [["Ba", "4e", 0.0177, 0.0173, 0.3654], ["La", "4e", 0.3042, 0.5127, 0.4162], ["La", "4e", 0.4332, 0.0176, 0.6319], ["W", "4e", 0.2182, 0.0264, 0.1616], ["O", "4e", 0.0045, 0.0262, 0.1572], ["O", "4e", 0.1932, 0.2383, 0.0418], ["O", "4e", 0.2051, 0.7306, 0.5692], ["O", "4e", 0.2423, 0.1891, 0.7479], ["O", "4e", 0.2649, 0.6458, 0.7927], ["O", "4e", 0.4425, 0.047, 0.1784], ["O", "4e", 0.4948, 0.2381, 0.4901]], "relaxed_in": "r²SCAN", "starting_structure": "a calculated one from the Materials Project"}, "values": {"electronic_permittivity": 4.3, "refractive_index": 2.07, "principal_refractive_indices": [2.054, 2.074, 2.091], "birefringence": 0.037, "reflectance_below_the_gap": 0.122, "electronic_polarisability_Å3_per_formula_unit": 20.2, "electronic_permittivity_tensor": [[4.29, 0, -0.08], [0, 4.3, 0], [-0.08, 0, 4.3]], "born_charges_e": [{"site": "Ba", "mean": 2.89, "tensor": [[2.91, 0.11, -0.27], [0.11, 2.98, 0.26], [0.02, 0.26, 2.77]]}, {"site": "La1", "mean": 4.5, "tensor": [[4.49, 0.05, 0.14], [0.09, 3.94, 0.07], [0.04, -0.27, 5.09]]}, {"site": "La2", "mean": 4.06, "tensor": [[3.64, -0.42, 0.03], [-0.29, 4.51, 0.11], [-0.34, 0.19, 4.03]]}, {"site": "W", "mean": 7.06, "tensor": [[7.2, 0.02, -0.31], [0.11, 7.15, 0.04], [-0.08, -0.01, 6.83]]}, {"site": "O1", "mean": -2.62, "tensor": [[-4.5, 0, 0.03], [-0.17, -1.69, 0], [-0.18, 0.01, -1.69]]}, {"site": "O2", "mean": -2.63, "tensor": [[-1.9, -0.03, 0.15], [-0.05, -2.69, 0.74], [0.24, 0.92, -3.3]]}, {"site": "O3", "mean": -2.54, "tensor": [[-1.83, -0.17, 0.24], [-0.22, -3.32, 0.93], [0.33, 0.95, -2.49]]}, {"site": "O4", "mean": -2.77, "tensor": [[-1.96, -0.15, 0.16], [-0.1, -3.4, 1.29], [0.06, 1.13, -2.93]]}, {"site": "O5", "mean": -2.62, "tensor": [[-1.94, 0.04, 0.06], [0.06, -2.59, -1.58], [-0.03, -1.3, -3.33]]}, {"site": "O6", "mean": -2.6, "tensor": [[-3.71, -0.21, -0.43], [-0.03, -1.92, 0.26], [-0.27, 0.22, -2.16]]}, {"site": "O7", "mean": -2.73, "tensor": [[-2.4, 0.17, 0.2], [0.14, -2.97, -0.12], [0.2, -0.08, -2.82]]}]}, "ground_state": {"method": "r²SCAN", "program": "dft", "energy_above_hull_meV_per_atom": 0, "magnetic_order": "none"}, "run_times": {"this_property": ["HSE06 single point (44 atoms, 9 k-points): 23 s on 16 vCPUs (AMD EPYC).", "HSE06 DFPT permittivity and Born charges with their ground state (44 atoms, 9 k-points, further k-points of its own for the field's response): 4.1 min on 32 vCPUs (Intel Xeon).", "Together these used 2.3 vCPU-hours."]}}